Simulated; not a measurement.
{"formula": "YTiO3", "space_group": "Pnma", "property": "electronic permittivity and Born charges", "method": {"name": "HSE06 perturbation theory, with the ions held, on the structure from r²SCAN+U (U = 1.4 eV on Ti), in its magnetic order", "program": "dft", "known_error": "In our tests of HSE06 on 15 magnetic insulators, beside four in which it gave no value or didn't finish, the electronic permittivity was typically 6% from the measured one, and no crystal's mean error was much over 10%, except in two compounds of Eu, whose values were 20 and 51% too high."}, "notes": ["The indices and the reflectance, at normal incidence, hold well below the gap and above the vibrations, and the polarisability is by Clausius and Mossotti's relation. A single permittivity is a mean over directions, and the single index and the reflectance follow from the mean electronic permittivity. The principal indices are listed lowest first, and the birefringence is their spread.", "Tensors have x along a and y in the plane of a and b, and a Born tensor is that of the atom at its site's listed position, with a row for each direction of the field. An element's sites are numbered in the structure's order.", "The structure's stability wasn't tested in HSE06.", "The remaining notes are on the crystal's structure and ground state.", "r²SCAN+U can choose the wrong magnetic order, or give one to a crystal that really has none.", "A U can give moments to a compound with one d electron that really has none, as it does the metal SrVO₃, and VO₂, whose ions really pair."], "caution": "Some of these results are doubtful; see the notes after them.", "structure": {"cell": {"a": 5.725, "b": 7.613, "c": 5.332}, "sites": [["Y", "4c", 0.0749, 0.25, 0.4768], ["Ti", "4a", 0, 0, 0], ["O", "4c", 0.4553, 0.25, 0.625], ["O", "8d", 0.1894, 0.5585, 0.6903]], "relaxed_in": "r²SCAN+U (U = 1.4 eV on Ti)", "starting_structure": "a measured one from the Crystallography Open Database"}, "values": {"electronic_permittivity": 4.81, "refractive_index": 2.19, "principal_refractive_indices": [2.146, 2.214, 2.218], "birefringence": 0.072, "reflectance_below_the_gap": 0.14, "electronic_polarisability_Å3_per_formula_unit": 7.76, "electronic_permittivity_tensor": [[4.9, 0, 0], [0, 4.6, 0], [0, 0, 4.92]], "born_charges_e": [{"site": "Y", "mean": 3.91, "tensor": [[3.94, 0, 0.18], [0, 3.75, 0], [0.27, 0, 4.02]]}, {"site": "Ti", "mean": 3.66, "tensor": [[3.61, -0.2, -0.41], [-0.3, 3.7, -0.35], [-0.18, -0.05, 3.65]]}, {"site": "O1", "mean": -2.6, "tensor": [[-2.01, 0, -0.53], [0, -3.35, 0], [-0.46, 0, -2.43]]}, {"site": "O2", "mean": -2.48, "tensor": [[-2.77, 0.14, 0.53], [0.13, -2.05, 0.08], [0.61, 0.04, -2.62]]}]}, "measured": ["Measured: electronic permittivity 3.5 (along c, 25 K, far-infrared ellipsometry).", "Measured: electronic permittivity 4.1 (along a, 25 K, far-infrared ellipsometry).", "Measured: electronic permittivity 4 (along a, 25 K, far-infrared ellipsometry)."], "ground_state": {"method": "r²SCAN+U", "program": "dft", "energy_above_hull_meV_per_atom": 0, "magnetic_order": "ferromagnetic"}, "notes_on_the_results": {"notes": ["Where the gap without exact exchange is narrow or closed, as it is here, HSE06's electronic permittivity can be far off.", "The remaining notes are on the crystal's structure and ground state.", "Learned potentials relaxed some other structures of this formula and put them higher, and DFT didn't calculate them, so one may still be lower."]}, "run_times": {"this_property": ["HSE06 single point (20 atoms, 36 k-points, spin-polarised): 3.8 min on 16 vCPUs (Intel Xeon).", "HSE06 DFPT permittivity and Born charges with their ground state (20 atoms, 36 k-points, spin-polarised): 32 min on 16 vCPUs (AMD EPYC).", "Together these used 9.4 vCPU-hours."]}}